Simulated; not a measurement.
{"material": "amorphous Ta₇₂Zr₂₈ oxide", "family": "amorphous high-κ oxides", "design": {"base": "Ta", "second": "Zr", "second_percent": 28, "third": null, "third_percent": 0, "fourth": null, "fourth_percent": 0, "nitrogen": 0}, "nominal_atomic_percent": {"O": 70.24, "Ta": 21.43, "Zr": 8.33}, "method": "One cell of this glass, which learned potentials quenched from the melt and DFT then relaxed. One cell's values scatter about the glass's. Springs kept the hot anions from pairing. So fast a quench leaves more disorder than a real glass has, and the composition may really crystallise or unmix. VASP then calculated the cells in r²SCAN+rVV10 at one k-point, without spin. A cell counts as relaxed if no force is over 0.15 eV/Å. A learned potential proposes how the ions follow a strain or a field, and directions in which it slides are pinned. That can leave one cell's modulus a fifth too high. The moduli are Voigt's averages, an upper bound. Neighbours are counted within 1.32 times the cation's usual distance to its three nearest anions, and their means are over the cations. The mean bond length averages each kind of bond's median. The formation energy is from the elements' crystals and molecules, whose runs had their own cutoff and k-meshes, with no correction. The electrons' responses are plain r²SCAN's. The spectrum is of independent electrons on a finer mesh, with the empty bands raised by HSE06's shift. Tauc's line is fitted where α is 30,000 to 200,000 per cm, and no gap is given where it ends well below the cells' lowest transitions. The index is at 633 nm, from ε∞ in a finite field, with that spectrum's dispersion.", "check_against_measurements": {"summary": "Against measurements on dense films and bulk glasses of oxides and oxynitrides, this method's mean error, and its root-mean-square error in a change, were: density 1% low and 5% (45 cases); Young's modulus 18% low and 21% (29 cases); index 1% high and 3% (34 cases); dielectric constant κ 3% low and 37% (76 cases); Tauc gap 13% low and 23% (31 cases, and 1 with no value). Over amorphous materials of all sorts, they were 1% high and 2% for 50 bond lengths, and 1% high and 13% for 53 coordination numbers. No formation energy or thermal conductivity was compared.", "properties": {"density": {"bar": "met", "least_change_taken_as_resolved": "12%"}, "Young's modulus": {"bar": "missed, with an error in a change of 21% (23% among films), against a bar of 11% and 64% for predicting no change", "least_change_taken_as_resolved": "26%"}, "refractive index": {"bar": "missed, with an error in a change of 4.1% among films, against a bar of 3.5% and 19% for predicting no change", "least_change_taken_as_resolved": "7%"}, "dielectric constant κ": {"bar": "missed, with an error in a change of 37% (45% among films), against a bar of 15% and 90% for predicting no change", "least_change_taken_as_resolved": "57%"}, "Tauc gap": {"bar": "missed, with an error in a change of 23%, against a bar of 9% and 39% for predicting no change", "least_change_taken_as_resolved": "26%"}, "mean bond length": {"bar": "missed, with an error in a change of 2.7% among films, against a bar of 2% and 22% for predicting no change", "least_change_taken_as_resolved": "4%"}, "mean coordination number": {"bar": "missed, with an error in a change of 13% (15% among films), against a bar of 10% and 69% for predicting no change", "least_change_taken_as_resolved": "17%"}}}, "atoms_in_the_cell": {"O": 73, "Ta": 22, "Zr": 9}, "density_g_per_cm3": 7.27, "youngs_modulus_gpa": 117.587, "mean_coordination": 6.032, "mean_bond_length_angstrom": 2.022, "formation_energy_ev_per_atom": -3.19, "static_dielectric_constant": 21.806, "refractive_index": 2.167, "tauc_gap_ev": 4.62, "bulk_modulus_gpa": 86.143, "shear_modulus_gpa": 46.203, "electronic_dielectric_constant": 4.502, "hse06_gap_between_levels_at_gamma_ev": 4.35, "failures": [], "structure_from_the_learned_potential": {"cubic_cell_side_angstrom": 11.096, "positions_angstrom": {"O": [[5.686, 8.71, 0.859], [6.546, 5.829, 0.962], [10.493, 4.634, 0.485], [2.015, 4.363, 4.725], [7.422, 3.565, 10.434], [8.666, 9.148, 4.54], [10.049, 7.242, 10.175], [3.866, 3.362, 2.463], [0.963, 10.849, 1.801], [4.513, 8.859, 9.001], [0.346, 9.474, 6.39], [7.469, 6.309, 9.568], [5.858, 4.402, 8.369], [1.056, 3.233, 9.613], [10.892, 0.981, 5.185], [1.581, 9.965, 4.185], [7.635, 9.044, 9.676], [4.134, 6.066, 2.391], [8.061, 1.064, 4.681], [0.022, 2.691, 3.31], [3.384, 8.742, 2.071], [6.782, 6.161, 3.309], [2.323, 9.158, 10.847], [6.299, 2.992, 2.083], [2.471, 0.3, 9.481], [1.441, 6.552, 6.161], [7.367, 5.063, 6.321], [2.882, 6.018, 8.374], [9.808, 5.894, 3.094], [10.923, 10.038, 8.851], [0.408, 0.848, 10.906], [3.833, 3.422, 7.098], [9.031, 11.079, 10.283], [7.529, 1.34, 8.538], [2.263, 1.56, 3.68], [8.58, 7.691, 1.412], [8.231, 3.414, 3.951], [1.348, 3.805, 7.29], [6.096, 10.883, 6.489], [4.372, 5.633, 6.062], [6.084, 0.381, 2.81], [2.306, 7.257, 3.949], [4.895, 4.236, 0.377], [9.914, 4.792, 7.976], [1.526, 2.8, 1.208], [0.734, 1.38, 7.809], [5.609, 4.11, 4.324], [9.415, 1.926, 0.806], [2.591, 6.658, 0.048], [1.878, 8.445, 8.448], [6.692, 7.549, 7.412], [9.046, 6.814, 5.79], [8.281, 10.4, 1.44], [9.967, 0.188, 2.966], [8.828, 10.441, 6.788], [9.352, 2.317, 6.699], [11.008, 7.869, 4.685], [10.306, 4.371, 5.182], [6.507, 2.478, 6.181], [6.449, 8.92, 3.183], [4.292, 9.99, 4.139], [3.811, 0.236, 1.151], [0.663, 7.521, 1.87], [6.428, 1.169, 0.018], [10.462, 9.317, 0.334], [3.157, 0.711, 7.073], [4.613, 1.408, 4.821], [3.021, 9.427, 6.356], [4.999, 6.6, 9.868], [1.485, 5.225, 2.444], [9.416, 8.052, 7.854], [9.757, 2.588, 9.527], [3.917, 2.336, 9.988]], "Ta": [[9.603, 9.062, 9.684], [0.77, 0.437, 3.666], [9.828, 2.592, 4.694], [6.844, 7.552, 1.816], [1.747, 8.428, 5.323], [2.51, 7.069, 1.887], [8.07, 1.665, 10.367], [2.077, 3.388, 3.015], [5.606, 4.184, 6.474], [10.737, 3.041, 7.971], [2.64, 5.143, 6.724], [6.214, 7.97, 9.082], [4.885, 9.906, 2.352], [2.135, 10.883, 0.178], [6.168, 4.93, 10.161], [9.692, 8.681, 6.002], [4.346, 10.993, 5.81], [10.076, 11.032, 0.984], [5.462, 4.756, 2.378], [3.105, 7.6, 9.517], [7.762, 0.848, 6.771], [0.009, 2.914, 0.066]], "Zr": [[7.961, 10.524, 3.321], [10.277, 6.603, 0.961], [8.342, 5.429, 4.433], [6.325, 2.178, 3.997], [4.804, 2.138, 0.619], [8.511, 6.157, 7.74], [0.49, 5.878, 4.181], [1.518, 10.421, 7.856], [2.651, 2.268, 8.422]]}}, "structure_relaxed_by_dft": {"cubic_cell_side_angstrom": 11.089, "positions_angstrom": {"O": [[5.699, 8.719, 0.82], [6.538, 5.83, 0.961], [10.473, 4.615, 0.499], [2.023, 4.365, 4.731], [7.401, 3.546, 10.435], [8.665, 9.1, 4.506], [10.029, 7.224, 10.172], [3.877, 3.342, 2.472], [0.973, 10.859, 1.802], [4.487, 8.838, 8.992], [0.344, 9.473, 6.392], [7.451, 6.318, 9.588], [5.854, 4.416, 8.366], [1.044, 3.233, 9.601], [10.912, 0.998, 5.196], [1.566, 9.935, 4.197], [7.636, 9.042, 9.673], [4.111, 6.059, 2.388], [8.073, 1.062, 4.67], [0.035, 2.7, 3.299], [3.387, 8.748, 2.031], [6.778, 6.175, 3.304], [2.292, 9.142, 10.795], [6.308, 3.012, 2.074], [2.484, 0.322, 9.474], [1.436, 6.54, 6.163], [7.372, 5.059, 6.336], [2.865, 5.975, 8.355], [9.787, 5.887, 3.101], [10.948, 10.018, 8.869], [0.404, 0.846, 10.894], [3.849, 3.416, 7.091], [9.038, 11.061, 10.291], [7.53, 1.328, 8.543], [2.283, 1.55, 3.699], [8.583, 7.682, 1.398], [8.233, 3.418, 3.937], [1.352, 3.773, 7.277], [6.086, 10.893, 6.477], [4.377, 5.632, 6.051], [6.091, 0.396, 2.799], [2.306, 7.264, 3.947], [4.883, 4.246, 0.395], [9.898, 4.78, 7.974], [1.544, 2.796, 1.203], [0.723, 1.364, 7.808], [5.633, 4.131, 4.331], [9.407, 1.921, 0.825], [2.534, 6.649, 0.046], [1.88, 8.412, 8.371], [6.691, 7.55, 7.426], [9.047, 6.803, 5.805], [8.278, 10.367, 1.451], [9.962, 0.185, 2.982], [8.821, 10.427, 6.762], [9.339, 2.305, 6.695], [11.005, 7.858, 4.694], [10.3, 4.364, 5.187], [6.539, 2.477, 6.168], [6.416, 8.918, 3.173], [4.275, 10.035, 4.101], [3.81, 0.24, 1.124], [0.639, 7.51, 1.93], [6.413, 1.137, 0.017], [10.485, 9.304, 0.348], [3.15, 0.743, 7.053], [4.625, 1.454, 4.816], [3.045, 9.452, 6.333], [4.959, 6.582, 9.864], [1.489, 5.214, 2.447], [9.422, 8.061, 7.86], [9.752, 2.575, 9.535], [3.932, 2.365, 9.981]], "Ta": [[9.602, 9.06, 9.689], [0.786, 0.422, 3.674], [9.828, 2.585, 4.687], [6.841, 7.558, 1.802], [1.752, 8.401, 5.367], [2.498, 7.075, 1.89], [8.053, 1.662, 10.371], [2.074, 3.372, 3.013], [5.608, 4.182, 6.467], [10.728, 3.032, 7.966], [2.639, 5.114, 6.683], [6.199, 7.971, 9.1], [4.881, 9.92, 2.324], [2.127, 10.866, 0.165], [6.148, 4.936, 10.161], [9.681, 8.679, 6.0], [4.337, 11.01, 5.79], [10.078, 11.017, 1.0], [5.461, 4.771, 2.386], [3.074, 7.564, 9.486], [7.753, 0.861, 6.762], [11.087, 2.897, 0.073]], "Zr": [[7.958, 10.504, 3.331], [10.271, 6.584, 0.969], [8.318, 5.424, 4.443], [6.339, 2.185, 3.98], [4.807, 2.151, 0.629], [8.513, 6.171, 7.761], [0.487, 5.895, 4.163], [1.518, 10.436, 7.848], [2.652, 2.279, 8.427]]}}, "run_times": ["melt and quench on the learned potential PET-MAD-S 1.6 (with VASP's single points, to correct its pressure), 6 runs (101 to 104 atoms): 5,235 to 8,235 s each on 4 vCPUs (AMD EPYC).", "r²SCAN+rVV10 relaxation in VASP, 6 runs (101 to 104 atoms): 386 to 1,974 s each on 16 vCPUs (AMD EPYC, Intel Xeon).", "r²SCAN response to a field in VASP, 4 runs (101 to 104 atoms): 1,410 to 3,928 s each on 16 vCPUs (AMD EPYC, Intel Xeon).", "r²SCAN+rVV10 force constants in VASP, 4 runs (101 to 104 atoms): 585 to 1,125 s each on 16 vCPUs (AMD EPYC, Intel Xeon).", "r²SCAN+rVV10 elastic constants in VASP, 6 runs (101 to 104 atoms): 1,216 to 1,996 s each on 16 vCPUs (AMD EPYC, Intel Xeon).", "HSE06 levels in VASP, 4 runs (101 to 104 atoms): 369 to 467 s each on 16 vCPUs (AMD EPYC).", "r²SCAN optical spectrum in VASP, 4 runs (101 to 104 atoms): 696 to 1,322 s each on 16 vCPUs (AMD EPYC, Intel Xeon)."]}